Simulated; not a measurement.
{"material": "amorphous TiO₂", "defect": "Cl in place of O", "method": "These results are calculated by density functional theory, in the hybrid HSE06 unless a key names another functional. The film is modelled by 6 periodic cells, with no surface, which were chosen from 8 for a low energy and a wide gap. First the learned potential PET-MAD-S 1.6 quenched them from the melt at about 50 K/ps, with springs to keep hot anions from pairing. r²SCAN then aged each by keeping whichever of over 100 local disturbances lowered it, and r²SCAN+rVV10 relaxed it to zero stress. Plain r²SCAN then relaxed its atoms once more. Each site is a random O atom of a cell. The film only relaxes about the defect, and isn't melted or annealed with it, so an impurity that was there during growth may be bonded otherwise. Our plane-wave PAW DFT code relaxed each charge at fixed volume and spin, first in r²SCAN (500 eV) from distorted starts and from the neighbouring charges' structures, and then in HSE06 (450 eV) from the best of those, at Γ. Spin–orbit coupling and zero-point motion are left out. Charged cells have Kumagai and Oba's correction, and vertical levels that of Gake et al., both in our own code, with the film's dielectric constants from perturbation theory in r²SCAN, at Γ in one to three of its cells.", "known_error": "In our tests, mostly on vacancies, H and main-group guests in oxides and nitrides, a site's thermodynamic level in HSE06 moved by 0.05 eV in VASP at the same structures (root mean square), by 0.2 in a cell four times as large, and by 0.2 with 60% more starts, which moved a mean of six sites by 0.1. Most hardly moved, and a few by 1 eV or more. Those starts moved HSE06's vertical levels by 0.4 eV, and formation energies in both HSE06 and r²SCAN by 0.2, apart from two sites in Si₃N₄. Where we compared them, HSE06's gaps of such cells lay from about 1.5 eV under measured ones (SiO₂ and AlN) to about 1 over (Nb₂O₅), so whether a level near an edge is in a real film's gap isn't settled.", "check_against_measurements": "In HSE06, eleven vertical levels in amorphous oxides were 0.9 eV from measured absorption, photoemission and detrapping energies (root mean square), which misses our bar of 0.6, though an absorption also has the attraction that these leave out. The error in a change was 1.2 eV, against 2.1 for predicting none. HSE06's thermodynamic levels in two silicate glasses failed against redox potentials in melts: under 80% of pairs were in order, and changes were worse than predicting none. A melt compensates each charge and these cells don't, and the errors follow the defect's charge, by about 1 eV for each unit.", "definitions": "A level is the Fermi level at which two relaxed charges are equal in energy, whatever barrier lies between them. A vertical level keeps the atoms of its first charge, and has no attraction between electron and hole. Each method's edges are its own highest filled and lowest empty levels of the same cell with nothing added. They can be tail states, and they and the film's own traps can lie on the miscoordinated atoms that a fast quench leaves. U is the level at which a charge gains an electron less that at which it loses one. It is given only at sites where every carrier is on or beside the defect, so its mean needn't be the difference of the mean levels. A carrier counts as spread if under about half of it lies in a sphere of 15 atoms' volume. So small a cell can't hold a shallow, hydrogen-like state. A state with no unpaired electron is spin-restricted. Each method has its own state of each charge, which is the lowest that it found, except that one with a spread carrier has to be 0.7 eV lower to count, and one with a carrier trapped elsewhere 0.5 eV. Charges that weren't tried can be lower, as the film itself can trap further carriers. A bond is any contact within 0.45 Å of the covalent radii's sum that no third atom bridges at over 80°. Formation energies have the Fermi level at the method's own valence edge, and exchange atoms with Cl₂ molecules and O₂ molecules. They leave out what the glass itself gained, where undoing the defect shows a gain. An atom's spin or share is that in its Voronoi cell.", "charges_tried": ["+1", "0", "−1"], "site": "6 of 6", "place_angstrom": [6.47, 1.17, 0.17], "bonds_of_the_O_that_was_there_in_r2scan": "Ti at 1.81, Ti at 1.85, Ti at 2.68 Å", "the_host_cells_atoms_by_number_of_bonds_in_r2scan": {"O": {"2": 15, "3": 45, "4": 12}, "Ti": {"5": 8, "6": 23, "7": 5}}, "structure_before_relaxing_made_from_the_r2scan_host": {"lattice_angstrom": [[10.582, -0.169, -0.152], [-0.168, 10.951, 0.12], [-0.153, 0.122, 10.548]], "positions_angstrom": {"O1": [-0.01, 3.15, 8.22], "O2": [9.37, 5.27, 8.88], "O3": [4.66, -0.02, 1.69], "O4": [3.52, 3.83, 6.7], "O5": [1.16, 2.45, 2.52], "O6": [7.96, 3.39, 7.78], "O7": [9.93, 7.89, 6.51], "O8": [0.43, 7.26, 8.75], "O9": [1.83, 9.92, 9.15], "O10": [1.32, 9.81, 6.56], "O11": [4.61, 10.17, 10.16], "O12": [5.74, 5.97, 4.16], "O13": [5.62, 3.78, 8.56], "O14": [8.03, 3.57, 0.27], "O15": [0.67, 0.61, 4.63], "O16": [9.16, 1.46, 3.09], "O17": [7.42, 1.65, 5.21], "O18": [1.47, 5.74, 0.22], "O19": [4.72, 2.76, 0.78], "O20": [10.18, -0.33, 0.87], "O21": [1.76, 2.77, 5.14], "O22": [5.36, 8.09, 8.54], "O23": [0.26, 4.29, 3.61], "O24": [9.64, 9.71, 8.53], "O25": [5.68, 10.99, 4.35], "O26": [4.63, 3.5, 3.89], "O27": [6.1, 4.71, 1.46], "O28": [2.71, 4.11, 1.88], "O29": [10.23, 8.82, 3.35], "O30": [8.55, 1.42, 9.38], "O31": [7.33, 10.29, 2.22], "O32": [3.77, 10.02, 7.43], "O33": [6.11, 7.77, 0.71], "O34": [7.59, 6.44, 2.45], "O35": [2.42, 8.8, 2.45], "O36": [0.41, 1.0, 9.59], "O37": [1.6, 11.02, 2.26], "O38": [7.51, 7.66, 5.13], "O39": [1.88, 4.78, 8.23], "O40": [8.64, 7.13, 0.03], "O41": [3.81, 5.35, 9.89], "O42": [2.73, 7.62, 7.74], "O43": [9.64, 6.5, 4.27], "O44": [8.19, 5.31, 6.35], "O45": [0.36, 5.3, 6.32], "O46": [4.0, 1.53, 8.75], "O47": [7.36, 9.68, 10.12], "O48": [9.75, 5.23, 1.09], "O49": [1.84, 1.57, 7.21], "O50": [6.51, 9.68, 6.74], "O51": [2.88, 5.04, 4.55], "O52": [3.11, 10.13, 4.9], "O53": [6.7, 5.86, 9.69], "O54": [5.56, 5.92, 6.8], "O55": [6.58, 1.99, 2.82], "O56": [8.51, 10.13, 4.84], "O57": [3.34, 1.38, 3.77], "O58": [4.65, 8.32, 5.73], "O59": [1.79, 7.45, 5.09], "O60": [7.66, 7.31, 7.89], "O61": [5.93, 3.48, 5.94], "O62": [0.57, 8.12, 0.8], "O63": [5.29, 8.68, 2.81], "O64": [2.96, 7.82, 10.3], "O65": [0.15, 3.09, 0.41], "O66": [2.66, 1.29, 0.13], "O67": [7.97, 4.11, 4.16], "O68": [9.87, 2.75, 5.64], "O69": [4.68, 1.25, 6.09], "O70": [1.31, 6.26, 2.64], "O71": [4.0, 6.35, 1.9], "Ti72": [6.78, 5.05, 8.0], "Ti73": [7.83, 5.43, 0.76], "Ti74": [2.17, 0.76, 5.47], "Ti75": [6.95, 7.91, 9.56], "Ti76": [10.16, 6.58, 10.28], "Ti77": [2.37, 7.3, 1.41], "Ti78": [5.65, 1.98, 4.56], "Ti79": [6.58, 2.72, 1.18], "Ti80": [0.74, 4.36, 1.75], "Ti81": [4.63, 4.91, 5.28], "Ti82": [11.09, 9.3, 1.92], "Ti83": [7.84, 5.87, 4.22], "Ti84": [0.95, 1.36, 0.87], "Ti85": [4.27, 4.63, 0.94], "Ti86": [-0.04, 2.32, 4.13], "Ti87": [3.79, 9.01, 8.99], "Ti88": [0.86, 6.01, 4.39], "Ti89": [5.02, 10.27, 5.98], "Ti90": [7.78, 0.33, 3.63], "Ti91": [4.69, 2.73, 7.41], "Ti92": [8.13, 3.26, 5.85], "Ti93": [9.2, 3.14, 9.23], "Ti94": [3.24, 10.59, 3.04], "Ti95": [9.7, 6.07, 7.18], "Ti96": [6.29, 7.83, 6.63], "Ti97": [2.78, 3.29, 3.62], "Ti98": [9.21, 8.47, 4.88], "Ti99": [4.68, 1.02, -0.04], "Ti100": [2.35, 6.23, 9.11], "Ti101": [1.21, 3.59, 6.98], "Ti102": [0.48, 9.05, 8.02], "Ti103": [9.09, -0.21, 9.76], "Ti104": [2.06, 0.79, 8.9], "Ti105": [2.75, 8.54, 6.1], "Ti106": [5.65, 6.99, 2.47], "Ti107": [5.99, 9.63, 1.24], "Cl108": [6.47, 1.17, 0.17]}}, "gap_in_hse06_ev": 4.19, "gap_in_r2scan_ev": 2.93, "levels": [{"charges": "+1/0", "above_valence_edge_in_hse06_ev": 3.5, "below_conduction_edge_in_hse06_ev": 0.69, "above_valence_edge_in_r2scan_ev": 2.78, "notes_on_hse06": ["Here the spin changes on the atoms beside the Cl, and hardly on the Cl itself."]}, {"charges": "0/−1", "above_valence_edge_in_hse06_ev": 3.52, "below_conduction_edge_in_hse06_ev": 0.66, "above_valence_edge_in_r2scan_ev": 2.8, "notes_on_hse06": ["Here the spin changes on the atoms beside the Cl, and hardly on the Cl itself."]}], "vertical_levels": [{"from_charge": "0", "to_charge": "+1", "above_valence_edge_in_hse06_ev": 2.41, "below_conduction_edge_in_hse06_ev": 1.77}, {"from_charge": "−1", "to_charge": "0", "above_valence_edge_in_hse06_ev": 2.65, "below_conduction_edge_in_hse06_ev": 1.53}], "u_by_charge_in_hse06_ev": {"0": 0.03}, "states_in_hse06": [{"charge": "+1", "unpaired_electrons": 0, "lowest_of_the_charges_tried_at_fermi_levels": "below 3.50 eV", "formation_energy_in_hse06_ev": -0.57, "formation_energy_in_r2scan_ev": 0.26, "correction_included_in_hse06_ev": 0.14, "bonds_of_the_added_Cl": "Ti at 2.35, Ti at 2.35, Ti at 2.85 Å", "unpaired_electrons_tried_in_either_method": [0], "starts": {"HSE06": 1, "r²SCAN": 7}, "largest_force_ev_per_angstrom": 0.009, "relaxed_positions_of_atoms_that_moved_over_0.15_angstrom": {"O3": [4.57, 0.02, 1.81], "O11": [4.52, 10.18, 10.28], "O14": [8.0, 3.6, 0.46], "O24": [9.82, 9.84, 8.3], "O30": [8.7, 1.46, 9.09], "O31": [7.26, 10.18, 2.32], "O37": [1.44, 11.02, 2.31], "O47": [7.6, 9.62, 9.79], "O63": [5.16, 8.58, 2.88], "Ti79": [6.56, 2.92, 1.38], "Ti93": [9.35, 3.18, 9.14], "Ti94": [3.07, 10.59, 3.07], "Ti99": [4.44, 1.0, 0.06], "Ti101": [1.33, 3.68, 6.92], "Ti103": [9.21, -0.17, 9.53], "Ti107": [5.82, 9.58, 1.48], "Cl108": [6.79, 1.01, 0.02]}}, {"charge": "0", "unpaired_electrons": 1, "carriers": "on or beside the defect", "lowest_of_the_charges_tried_at_fermi_levels": "above 3.50 eV and below 3.52 eV", "formation_energy_in_hse06_ev": 2.92, "formation_energy_in_r2scan_ev": 3.04, "bonds_of_the_added_Cl": "Ti at 2.35, Ti at 2.38, Ti at 2.80 Å", "atoms_with_most_spin": [{"atom": "Ti79", "spin": 0.78, "from_the_added_atom_angstrom": 2.4, "bonds": "O at 1.81, O at 1.97, O at 1.98, O at 2.04, Cl at 2.38 Å"}], "unpaired_electrons_tried_in_either_method": [1], "starts": {"HSE06": 1, "r²SCAN": 8}, "largest_force_ev_per_angstrom": 0.038, "relaxed_positions_of_atoms_that_moved_over_0.15_angstrom": {"O3": [4.57, 0.01, 1.82], "O11": [4.52, 10.16, 10.3], "O24": [9.84, 9.86, 8.3], "O27": [6.03, 4.86, 1.43], "O30": [8.7, 1.46, 9.09], "O31": [7.27, 10.15, 2.35], "O37": [1.44, 11.02, 2.31], "O47": [7.64, 9.61, 9.77], "O63": [5.17, 8.55, 2.86], "Ti79": [6.65, 2.91, 1.42], "Ti94": [3.07, 10.59, 3.07], "Ti99": [4.47, 1.05, 0.09], "Ti103": [9.23, -0.17, 9.54], "Ti107": [5.82, 9.56, 1.48], "Cl108": [6.82, 0.95, 0.08]}}, {"charge": "−1", "unpaired_electrons": 2, "carriers": "on or beside the defect", "lowest_of_the_charges_tried_at_fermi_levels": "above 3.52 eV", "formation_energy_in_hse06_ev": 6.45, "formation_energy_in_r2scan_ev": 5.84, "correction_included_in_hse06_ev": -0.07, "bonds_of_the_added_Cl": "Ti at 2.37, Ti at 2.38, Ti at 2.79 Å", "atoms_with_most_spin": [{"atom": "Ti79", "spin": 0.78, "from_the_added_atom_angstrom": 2.4, "bonds": "O at 1.82, O at 1.94, O at 1.99, O at 2.05, Cl at 2.38 Å"}, {"atom": "Ti99", "spin": 0.74, "from_the_added_atom_angstrom": 2.4, "bonds": "O at 1.94, O at 1.95, O at 1.96, O at 2.04, O at 2.04, Cl at 2.37 Å"}], "other_minima": [{"uncorrected_energy_over_this_in_hse06_ev": -0.12, "unpaired_electrons": 2, "carriers": "some trapped elsewhere in the film"}, {"uncorrected_energy_over_this_in_hse06_ev": 0.38, "unpaired_electrons": 0, "carriers": "some trapped elsewhere in the film"}], "unpaired_electrons_tried_in_either_method": [0, 2], "starts": {"HSE06": 5, "r²SCAN": 14}, "largest_force_ev_per_angstrom": 0.023, "relaxed_positions_of_atoms_that_moved_over_0.15_angstrom": {"O3": [4.58, -0.06, 1.86], "O11": [4.53, 10.09, 10.32], "O24": [9.83, 9.81, 8.32], "O27": [6.03, 4.86, 1.44], "O30": [8.68, 1.46, 9.07], "O31": [7.29, 10.11, 2.39], "O37": [1.44, 11.01, 2.26], "O47": [7.63, 9.59, 9.76], "O63": [5.19, 8.5, 2.89], "Ti79": [6.62, 2.9, 1.41], "Ti94": [3.06, 10.59, 3.08], "Ti99": [4.48, 0.97, 0.1], "Ti103": [9.22, -0.17, 9.54], "Ti106": [5.65, 6.82, 2.44], "Ti107": [5.83, 9.53, 1.52], "Cl108": [6.85, 0.91, 0.12]}}]}